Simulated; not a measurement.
{"formula": "ScTe", "space_group": "P6_3/mmc", "property": "barrier to an atom's migration", "of": {"atom": "Sc", "mechanism": "interstitial", "path": "the easiest that leads in all three directions"}, "method": {"name": "r²SCAN in a supercell, on paths from nudged elastic bands in the learned potential PET-MAD", "program": "The DFT code, with UPET 0.3.1 and ASE 3.30 for the paths"}, "notes": ["The barrier is the least energy, above the lowest form of one isolated interstitial, at which the hops that were found join into one network in three directions. The energy to make the interstitial, its binding to other defects, and zero-point motion are left out.", "The supercell has 72 atoms and repeats every 12.4 Å, with the crystal's lattice held. The interstitial is neutral, since the crystal is a metal.", "The potential's own figures, the hops' lengths and the size corrections come from structures that the learned potential PET-MAD relaxed and DFT didn't. The potential was trained on r²SCAN.", "Each energy has its own size correction, for the strain between the defect and its periodic copies, which the potential finds in a cell of 216 atoms.", "The search follows a limited number of forms and hops, and can miss a lower path.", "Fixed settings of the search for hops, unless a run says otherwise: BFGS relaxes the defect's forms to 0.015 eV/Å or for 150 steps, whichever comes first. Each hop is first relaxed halfway along, in up to 5 of the roomiest ways past the atoms in between. Only hops that may bear on a barrier, and a few more, get a band, by one of those ways. Another way gets one only if its middle lies below that band's top, so a lower way can be missed. A band starts with 5 to 9 images between its ends, and has springs of 1 eV/Å² and the improved tangent. FIRE moves it to 0.3 eV/Å or for 25 steps, and then, with its top image climbing and looser limits for the others, to 0.04 eV/Å or for 80 steps. A band that passes a resting place is split there. A top image that hasn't settled is then moved on its own, by BFGS. A hop is given up if its ends relax to other places, if over 0.12 eV/Å is left on its top image, or if an atom jumps over 2.2 Å between images. In a larger cell BFGS relaxes each form and saddle to 0.01 eV/Å or for 110 steps, with a saddle kept from moving along its unstable mode, or along its band if none is found. It counts as lost there if its fastest atom's distance to one of its 4 nearest neighbours changes by over 0.3 Å. Any band still running 120 minutes into the search is stopped, and so is any relaxation at 180 minutes.", "Fixed settings of the denser bands in PET-MAD: up to 12 hops that still have no saddle, and may decide the easiest path or the barrier that was asked for, get such bands from two starts, and keep the lower. Those have 7 to 35 images between their ends, whatever number the run has set, and springs of 5 eV/Å². FIRE moves them whole for up to 250 steps, and only then do their top images climb, by BFGS. They are given up 220 minutes into the search, and in this potential the search's other two limits on time are 180 minutes longer than usual.", "Fixed settings of DFT's correction of a hop: it takes up to 10 quasi-Newton steps, which start from the potential's force constants and move no atom over 0.2 Å. They end once the next is predicted to change the energy by under 0.02 eV, or 0.06 after the last that is allowed, and that change is added. A saddle whose first forces reach 0.15 eV/Å (rms) is also tested by a step off it, if any step is left.", "The values leave out spin–orbit coupling.", "The remaining notes are on the crystal's structure and ground state.", "A real form can lie above another if it is made at high pressure or temperature. DFT can also misrank two forms, as r²SCAN puts rutile above anatase, and hcp Co above bcc."], "values": {"barrier_in_all_three_directions_eV": 2.28, "hops_calculated_in_DFT": [{"between": "two like interstitial sites", "atoms_move_by_Å": [5.6, 2.99], "saddle_above_the_lowest_form_eV": 2.28}], "neighbours_of_the_atom_that_moves_farthest": {"at_the_limiting_saddle": "3 Te at 2.65 to 2.88 Å and 2 Sc at 2.71 to 2.83 Å", "nearest_other_atom_there": "Te at 3.26 Å", "nearest_Te_there_had_they_not_moved": "2.19 to 2.84 Å"}, "size_correction_in_the_barrier_eV": -0.04, "by_the_learned_potential_alone": {"barrier_in_all_three_directions_eV": 2.34, "energies_along_the_limiting_hop_without_size_correction_eV": [0.0, 0.34, 1.34, 1.81, 1.84, 2.07, 2.38, 2.01, 1.07, 0.41, 0.02], "limiting_hop_bows_by_Å": 1.0}}, "structure": {"cell": {"a": 4.132, "c": 13.735}, "sites": [["Sc", "4f", "1/3", "2/3", 0.6192], ["Te", "2a", 0, 0, 0], ["Te", "2c", "1/3", "2/3", 0.25]], "relaxed_in": "r²SCAN", "starting_structure": "a measured one from the Crystallography Open Database"}, "ground_state": {"method": "r²SCAN", "program": "dft", "energy_above_hull_meV_per_atom": 19, "magnetic_order": "none"}, "notes_on_the_results": {"notes": ["As the potential relaxes it, without DFT, the interstitial is at (0.00, 0.00, 0.25), with 5 Te at 2.72 to 3.06 Å and 6 Sc at 3.15 Å.", "The path also needs 1 other kind of hop, with a lower saddle, which this calculation left to the potential.", "On the potential's interstitial and saddle, r²SCAN found forces of 0.11 eV/Å (rms). Relaxing them in r²SCAN moved atoms by up to 0.25 Å. That took 1 step for the interstitial and 2 steps for the saddle.", "Of 4 candidate hops, the potential has a finished band for each. With no correction for the cell's size, it has the limiting hop's top at 2.38 eV. The lowest hops that this calculation left to the potential are one in which 2 atoms move, but not in step, by 2.99 and 2.98 Å, with its top at 1.10 eV; one in which 2 atoms move together, by 5.09 and 2.99 Å, at 2.00 eV; one of 4.13 Å along a, at 2.71 eV.", "The easiest path, which crosses the crystal in the ab plane, takes 0.79 eV, by a calculation that rests partly on structures which only the potential relaxed.", "In the supercell the potential has 1.10 eV for the saddle that limits its own easiest path, and on the same structures, with no atom moved, a second potential, PET-OMat, has 0.97 eV.", "The remaining notes are on the crystal's structure and ground state.", "The crystal lies 19 meV per atom above another structure of this formula, one from the Materials Project in space group P6_3/mmc too but with its atoms arranged differently."]}, "run_times": {"this_property": ["The learned potential PET-MAD, relaxations and nudged elastic bands for an interstitial's hops, then single points of the smaller cell in PET-OMat (73 atoms, at least 4 paths, minima and saddles relaxed again with 217 atoms): 20 min on 16 vCPUs (AMD EPYC).", "The learned potential PET-MAD, finite-difference Hessian to precondition DFT's steps, 2 runs (73 atoms): 38 to 86 s each on 4 vCPUs.", "r²SCAN single point, 5 runs (73 atoms, 48 k-points): 83 s to 2.7 min each on 16 vCPUs (AMD EPYC), summing to 11 min.", "Together these used 8.3 vCPU-hours."]}}